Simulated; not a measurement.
{"formula": "CaNpP2", "space_group": "R-3m", "property": "relaxed structure and formation energy", "method": {"name": "r²SCAN", "program": "dft", "known_error": "On compounds of Pa to Cm in our tests, with or without rVV10, it missed over 50 measured formation enthalpies by 0.07 to 0.08 eV per atom and 147 volumes by 2.2% on average."}, "notes": ["A learned potential took the relaxation's first steps, and DFT finished it. No distortion of lower symmetry was looked for, except any that an order of spins or orbitals brings, so the crystal may be unstable against one.", "The values with spin–orbit coupling rest on a further run, with no atom moved and the spins started along c. All the others leave it out. With Pa to Cm we haven't tested the coupling's effect on the formation energy against measurement, and it can differ much between functionals and between programs.", "The hull is built from a list of measured and predicted phases of these elements, in the same method. Most of those were relaxed by a learned potential and then loosely by DFT, which in a few left the potential's cell as it was.", "In our tests the cohesive energies of Th to Cm missed by up to 1 eV per atom.", "The states at the Fermi level are averaged over about 0.1 eV.", "The formation energy is relative to fcc Ca, α-Np and black P (measured enthalpies usually start from red P or else from white P, which lies higher).", "Our list of phases has no other structure of this formula, so none was compared.", "A partly filled 5f shell has several states in r²SCAN, and a calculation can end in one that is up to 0.1 eV per atom above the lowest, with another gap and another ranking of the magnetic orders. In our tests, r²SCAN's volumes for metals with moments on uranium, plutonium or americium ran from 6% too small to 15% too large.", "The moments on neptunium are the spins alone, without the orbital moment, which opposes the spin and is usually as large or larger. The real moments on neptunium, and their order, may be quite different, and in many such metals they vanish.", "Neptunium has no stable isotope, so this crystal is radioactive.", "DFT can miss strong correlation in the 5f bands of neptunium, so the real states at the Fermi level may be quite different.", "r²SCAN can give a metal moments that are too large, or that the real one lacks, and can choose the wrong order."], "caution": "Some of these results are doubtful; see the notes after them.", "structure": {"cell": {"a": 4.067, "c": 20.133}, "sites": [["Ca", "3a", 0, 0, 0], ["Np", "3b", 0, 0, 0.5], ["P", "6c", 0, 0, 0.2431]], "relaxed_in": "r²SCAN", "before_relaxation": {"source": "a calculated one from the Alexandria database", "space_group": "R-3m", "cell": {"a": 4.043, "c": 19.823}, "sites": [["Ca", "3a", 0, 0, 0], ["Np", "3b", 0, 0, 0.5], ["P", "6c", 0, 0, 0.2415]]}}, "values": {"formation_energy_eV_per_atom": -1.421, "energy_above_hull_meV_per_atom": 7, "cohesive_energy_eV_per_atom": 4.72, "band_gap_eV": 0.0, "states_at_fermi_level_per_eV_per_atom": 0.3, "unenhanced_sommerfeld_coefficient_mJ_per_K2_per_mol_of_atoms": 0.71, "density_g_per_cm3": 5.86, "volume_Å3_per_atom": 24.03, "magnetic_order": "antiferromagnetic", "kind_of_order_is_decided_in_this_method": false, "net_moment_μB_per_formula_unit": 0.0, "formation_energy_with_spin_orbit_eV_per_atom": -1.414, "band_gap_with_spin_orbit_eV": 0.0, "states_at_fermi_level_with_spin_orbit_per_eV_per_atom": 0.53, "dimensions_of_bonding": 3, "is_polar": false, "nearest_neighbours_Å": {"Np–P": 2.81, "Ca–P": 2.97}, "neighbours": {"Ca": "6 P at 2.97 Å [CaP₆ octahedron, angles 86 to 94°]", "Np": "6 P at 2.81 Å [NpP₆ octahedron]", "P": "3 Np at 2.81 Å and 3 Ca at 2.97 Å"}, "lowest_mixture_of_other_formulas": [{"formula": "CaNp3P4", "space_group": "Cmmm", "share_of_atoms": 0.667, "formation_energy_eV_per_atom": -1.5, "structure_is_from": "Alexandria"}, {"formula": "CaP", "space_group": "P-62m", "share_of_atoms": 0.333, "formation_energy_eV_per_atom": -1.283, "structure_is_from": "the Materials Project"}], "energy_above_that_mixture_meV_per_atom": 7}, "notes_on_the_results": {"notes": ["Through its 6 P, Ca shares edges with 6 Ca and 6 Np, and corners with 6 Np. Through its 6 P, Np shares edges with 6 Ca and 6 Np, and corners with 6 Ca.", "The relaxed crystal is itself among the listed phases, one from Alexandria.", "The magnetic order is undecided, since the lowest states are too close to rank with confidence.", "Spin–orbit coupling's change in the states at the Fermi level is so large that it may come from a sharp peak in the density of states, and is then unreliable."]}, "run_times": {"relaxation_and_ground_state": ["The learned potential PET-OMat, first guess at the structure, which DFT may not use (4 atoms): 9 s on 4 vCPUs (Intel Xeon).", "r²SCAN single point, 6 runs (spin-polarised): from 16 s (4 atoms, 108 k-points) to 56 s (4 atoms, 1,600 k-points, light settings) on 4 vCPUs (Intel Xeon), summing to 3.1 min.", "r²SCAN single point, 6 runs (spin-polarised): from 20 s (8 atoms, 196 k-points, light settings) to 2.9 min (16 atoms, 400 k-points, light settings) on 16 vCPUs (Intel Xeon), summing to 6.0 min.", "r²SCAN relaxation, 2 runs (4 atoms, spin-polarised): 38 s (500 k-points, 6 steps) and 80 s (2,048 k-points, 4 steps) on 16 vCPUs (Intel Xeon).", "r²SCAN single point with band energies (8 atoms, 1,024 k-points, bands at 111 k-points, spin-polarised): 45 s on 16 vCPUs (Intel Xeon).", "r²SCAN single point with density of states (8 atoms, 98 k-points, 784-point k-mesh for the density of states, spin-polarised): 13 s on 16 vCPUs (Intel Xeon).", "r²SCAN+SOC single point with density of states (8 atoms, 98 k-points, 784-point k-mesh for the density of states): 1.7 min on 16 vCPUs (Intel Xeon).", "Together these used 3.1 vCPU-hours."]}}